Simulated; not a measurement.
{"formula": "ZnIn2SnAs4", "space_group": "I-42m", "property": "quasiparticle band gap", "method": {"name": "G₀W₀ from HSE06, without phonons or spin–orbit coupling, but for the values that name the coupling", "program": "dft", "known_error": "In our tests on six crystals whose gaps in r²SCAN are too narrow to start from, G₀W₀ from HSE06 without spin–orbit coupling was 0.1 to 0.5 eV wider than the measured gap."}, "notes": ["For the gap with spin–orbit coupling, each band edge is moved as the coupling moves it in r²SCAN.", "The DFT code gives the quasiparticle levels, and our own scripts extrapolate them in plane waves and k-points and interpolate them onto a denser mesh of k-points.", "The remaining notes are on the crystal's structure and ground state.", "The ground state's two gaps alone don't show whether spin–orbit coupling has inverted the bands."], "values": {"band_gap_eV": 0.66, "gap_type": "direct", "valence_top_at": "Γ", "conduction_bottom_at": "Γ", "least_direct_gap_eV": 0.66, "numerical_error_eV": 0.07, "quasiparticle_weight_at_valence_top": 0.75, "quasiparticle_weight_at_conduction_bottom": 0.77, "gap_between_the_same_states_in_HSE06_eV": 0.56, "gap_between_the_same_states_with_bare_exchange_eV": 5.0, "band_gap_with_spin_orbit_eV": 0.56, "least_direct_gap_with_spin_orbit_eV": 0.56}, "structure": {"cell": {"a": 5.955, "c": 11.964}, "sites": [["Zn", "2a", 0, 0, 0], ["In", "4d", 0, 0.5, 0.25], ["Sn", "2b", 0, 0, 0.5], ["As", "8i", 0.2389, 0.2389, 0.1193]], "relaxed_in": "r²SCAN+rVV10", "starting_structure": "a calculated one from the Materials Project"}, "ground_state": {"method": "r²SCAN+rVV10", "program": "dft", "energy_above_hull_meV_per_atom": 6, "band_gap_eV": 0.21, "band_gap_with_spin_orbit_eV": 0.11, "magnetic_order": "none"}, "notes_on_the_results": {"notes": ["On 75 k-points, with the screening and the empty bands cut off at 100 eV, G₀W₀'s gap is an unconverged 0.72 eV. Extrapolating the mesh, from 32 and 75 points, changes that by +0.04 eV. Extrapolating the basis, by runs with harder PAW files and cutoffs of up to 260 eV on a coarser mesh, and by a remainder that is fitted to higher cutoffs in small cells, changes it by −0.10 eV. The numerical error is about ±0.07 eV, mostly from the basis.", "With the coupling, r²SCAN's least direct gap is 0.13 eV. Its bands are taken not to be inverted, since the states on the gap's two sides don't exchange their weights on the elements."]}, "run_times": {"this_property": ["G₀W₀@HSE06 quasiparticle energies with their ground state, 5 runs (8 atoms): from 26 s (4 k-points, 590 bands, 105 eV screening cutoff) to 65 s (75 k-points, 538 bands, 100 eV screening cutoff) on 16 vCPUs (AMD EPYC), summing to 3.2 min.", "G₀W₀@HSE06 quasiparticle energies with their ground state (8 atoms, 4 k-points, 538 bands, 100 eV screening cutoff): 25 s on 4 vCPUs (AMD EPYC).", "r²SCAN+rVV10 single point with band energies (8 atoms, 147 k-points, bands at 11 k-points): 12 s on 4 vCPUs (AMD EPYC).", "r²SCAN single point, 2 runs (8 atoms): 8 s (75 k-points) and 13 s (200 k-points) on 4 vCPUs (AMD EPYC).", "r²SCAN single point with band energies, 3 runs (8 atoms, 147 k-points): from 9 s (bands at 3 k-points) to 20 s (bands at 70 k-points) on 4 vCPUs (AMD EPYC), summing to 42 s.", "r²SCAN+SOC single point with band energies (8 atoms, 75 k-points, with a search for the band edges over many further k-points): 18 s on 16 vCPUs (AMD EPYC).", "r²SCAN single point with band energies (8 atoms, 75 k-points, bands at 6 k-points): 8 s on 4 vCPUs (AMD EPYC).", "r²SCAN+SOC single point with band energies (8 atoms, 75 k-points, bands at 6 k-points): 18 s on 4 vCPUs (AMD EPYC).", "Together these used 65 vCPU-minutes."]}}